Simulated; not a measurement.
{"formula": "YAsO3", "space_group": "P2_1/m", "property": "orbital make-up of the electronic states", "method": {"name": "r²SCAN, with Löwdin's projections of the states", "program": "our DFT code", "known_error": "In our tests on 61 crystals, our DFT code and VASP agreed within 0.05 eV on a centre and 1 point on a share nine times in ten, but another choice of orbitals often changes a share by 10 to 60% of itself, and typically moves a centre by 0.1 eV, or by 0.3 for an early metal's d and 0.7 for a metal's p."}, "notes": ["Our DFT code projects the states on free atoms' orbitals, made orthogonal by Löwdin's method, and our own script averages over energy, so counts and shares are approximate.", "A shell's centre is the mean energy of the middle 80% of its filled states, over all its element's atoms, and its marks are the means around their 10% and 90% points. Its count includes its share of the bonds, so a formally empty shell has one too.", "What a shell has below the lowest energy that is counted, as in the 2s bands of N, O and F, is left out, so its count can be short.", "Energies are from the valence-band top, and states are counted down to −12 eV, or −17 for As 4s. A shell may have gaps between its marks, so its centre is a mean and needn't be a level. Weight in a distant band can pull a mark far out, and the centre too.", "The shares of the highest filled and the lowest empty state are means over any states that are degenerate with them. Those within 0.3 eV can differ, since a flatter band nearby can outweigh that state.", "The rest of the states lies in shells that aren't named, such as most elements' outer s, or in no orbital, as between the atoms. Most metals' empty p shells aren't projected on, so their neighbours' counts and shares take in part of that weight.", "The d shell of Y is wide enough to take in part of the neighbours' states, so its weight in the filled states can be too high.", "The remaining notes are on the crystal's structure and ground state.", "The gap in r²SCAN is typically 20 to 30% too narrow, by our tests."], "caution": "The crystal's structure or ground state is in some doubt; see the notes after the results.", "values": {"filled_shells": {"Y 4d": {"electrons_per_atom": 1.1, "centre_eV": -3.63, "lower_mark_eV": -6.7, "upper_mark_eV": -1.2}, "As 4s": {"electrons_per_atom": 1.1, "centre_eV": -7.45, "lower_mark_eV": -10.0, "upper_mark_eV": -0.7}, "As 4p": {"electrons_per_atom": 1.7, "centre_eV": -4.45, "lower_mark_eV": -6.6, "upper_mark_eV": -0.6}, "O 2p": {"electrons_per_atom": 4.9, "centre_eV": -3.33, "lower_mark_eV": -6.4, "upper_mark_eV": -1.4}}, "shares_within_0.3_eV_of_the_valence_band_top_percent": {"O 2p": 53, "As 4p": 23, "As 4s": 13, "Y 4d": 7, "the rest": 4}, "shares_within_0.3_eV_of_the_conduction_band_bottom_percent": {"As 4p": 43, "Y 4d": 22, "O 2p": 19, "the rest": 16}, "shares_of_the_highest_filled_state_percent": {"O 2p": 47, "As 4p": 27, "As 4s": 14, "Y 4d": 8, "the rest": 4}, "shares_of_the_lowest_empty_state_percent": {"As 4p": 42, "Y 4d": 26, "O 2p": 14, "the rest": 17}}, "structure": {"cell": {"a": 4.275, "b": 5.182, "c": 5.86, "beta": 104.65}, "sites": [["Y", "2e", 0.1555, 0.25, 0.3032], ["As", "2e", 0.4148, 0.25, 0.861], ["O", "2e", 0.8343, 0.25, 0.8896], ["O", "4f", 0.2989, 0.5003, 0.652]], "relaxed_in": "r²SCAN", "starting_structure": "a guess, made by putting other elements into another crystal's structure, and relaxing or resizing it with learned potentials"}, "ground_state": {"method": "r²SCAN", "program": "our DFT code", "energy_above_hull_meV_per_atom": 88, "magnetic_order": "none"}, "notes_on_the_results": {"notes": ["The remaining notes are on the crystal's structure and ground state.", "Another structure of this formula, one from Alexandria in space group R3m, lies 10 meV per atom below the crystal."]}, "run_times": {"this_property": ["Our DFT code, r²SCAN single point with density of states (10 atoms, 150 k-points, 1,540-point k-mesh for the density of states): 24 s on 16 vCPUs (Intel Xeon)."]}}